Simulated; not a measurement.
{"formula": "Nb5Co4P4", "space_group": "I4/m", "property": "relaxed structure and formation energy", "method": {"name": "r²SCAN", "program": "dft", "known_error": "On magnetic metals in our tests, it missed measured formation enthalpies by 0.08 eV per atom and volumes by 2% on average. Its competing phases and elements may have used any of our builds. Put on one zero, their energies agreed within 0.13 meV per atom in nine of ten, but about one magnetic run in fifty ended in another state."}, "notes": ["A learned potential took the relaxation's first steps, and DFT finished it. No distortion of lower symmetry was looked for, except any that an order of spins or orbitals brings, so the crystal may be unstable against one.", "The hull is built from a list of measured and predicted phases of these elements, in the same method. Most of those were relaxed by a learned potential and then loosely by DFT, which in a few left the potential's cell as it was.", "In our tests the cohesive energies of 22 transition metals missed by 0.4 eV per atom on average, and a compound carries its elements' errors in proportion.", "The states at the Fermi level are averaged over about 0.1 eV.", "A label such as Nb1 counts that element's sites, in the structure's order.", "The formation energy is relative to bcc Nb, ferromagnetic fcc Co (lower in r²SCAN than its usual form) and black P (measured enthalpies usually start from red P or else from white P, which lies higher).", "Our list of phases has no other structure of this formula, so none was compared.", "r²SCAN puts the magnetic metals Cr, Fe and Co too low in energy beside many of their compounds, so one that has been made can seem unstable, most of all where that element is among its competing phases. In our tests, the formation energies of CoSb, Co₂P, Zr₂Co, HfCo₂, FeGe, FeSi and Cr₃Si lay about 0.1 to 0.2 eV per atom above measured ones, but those of Pt's alloys with Cr or Fe (CrPt₃, FePt, FePt₃ and Fe₃Pt) lay about as far below.", "r²SCAN can give a metal moments that are too large, or that the real one lacks, and can choose the wrong order."], "caution": "Some of these results are doubtful; see the notes after them.", "values": {"formation_energy_eV_per_atom": -0.827, "energy_above_hull_meV_per_atom": 0, "cohesive_energy_eV_per_atom": 5.8, "band_gap_eV": 0.0, "states_at_fermi_level_per_eV_per_atom": 0.48, "unenhanced_sommerfeld_coefficient_mJ_per_K2_per_mol_of_atoms": 1.13, "density_g_per_cm3": 7.95, "volume_Å3_per_atom": 13.25, "magnetic_order": "ferromagnetic", "kind_of_order_is_decided_in_this_method": false, "net_moment_μB_per_formula_unit": 4.79, "dimensions_of_bonding": 3, "is_polar": false, "nearest_neighbours_Å": {"Co–P": 2.22, "Nb–P": 2.58}, "neighbours": {"Nb1": "4 P at 2.64 Å and 10 Nb (8 at 2.92 and 2 at 3.52 Å)", "Nb2": "5 P (2 at 2.58, 2 at 2.63 and 1 at 2.67 Å), 4 Co (1 at 2.85, 2 at 2.86 and 1 at 2.89 Å) and 8 Nb at 2.92 to 3.52 Å", "Co": "3 P (2 at 2.22 and 1 at 2.26 Å), 5 Co (4 at 2.52 and 1 at 2.55 Å) and 4 Nb (1 at 2.85, 2 at 2.86 and 1 at 2.89 Å)", "P": "3 Co (2 at 2.22 and 1 at 2.26 Å) and 6 Nb at 2.58 to 2.67 Å"}, "lowest_mixture_of_other_formulas": [{"formula": "NbCoP", "space_group": "Pnma", "share_of_atoms": 0.808, "formation_energy_eV_per_atom": -0.879, "structure_is_from": "the Materials Project"}, {"formula": "Nb2P", "space_group": "Pmma", "share_of_atoms": 0.115, "formation_energy_eV_per_atom": -0.931, "structure_is_from": "the Materials Project"}, {"formula": "NbCo", "space_group": "Pm-3m", "share_of_atoms": 0.077, "formation_energy_eV_per_atom": -0.127, "structure_is_from": "the Materials Project"}], "energy_above_that_mixture_meV_per_atom": 0}, "structure": {"cell": {"a": 9.894, "c": 3.519}, "sites": [["Nb", "2a", 0, 0, 0], ["Nb", "8h", 0.3033, 0.3695, 0], ["Co", "8h", 0.1036, 0.5769, 0], ["P", "8h", 0.0565, 0.2607, 0]], "relaxed_in": "r²SCAN", "before_relaxation": {"source": "a guess, made by putting other elements into another crystal's structure, and relaxing or resizing it with learned potentials", "space_group": "I4/m", "cell": {"a": 9.919, "c": 3.504}, "sites": [["Nb", "2a", 0, 0, 0], ["Nb", "8h", 0.3031, 0.3687, 0], ["Co", "8h", 0.1081, 0.5805, 0], ["P", "8h", 0.0549, 0.264, 0]]}}, "notes_on_the_results": {"notes": ["Through its 4 P, Nb1 shares edges with 8 Nb, and corners with 4 Nb (Nb–P–Nb 126°) and 12 Co. Through its 5 P, Nb2 shares edges with 8 Nb and 4 Co, and corners with 9 Nb (Nb–P–Nb 126 to 138°) and 7 Co. Through its 3 P, Co shares edges with 4 Nb, and corners with 10 Nb and 6 Co (Co–P–Co 68 to 105°).", "The relaxed crystal is itself among the listed phases, one built by analogy with a form of Nb₅Ni₄P₄.", "The magnetic order is undecided, since the lowest states are too close to rank with confidence."]}, "run_times": {"relaxation_and_ground_state": ["The learned potential PET-OMat, first guess at the structure, which DFT may not use (13 atoms): 10 s on 4 vCPUs (AMD EPYC).", "r²SCAN single point, 4 runs (13 atoms): from 9 s (180 k-points, light settings) to 20 s (192 k-points, spin-polarised, light settings) on 4 vCPUs (AMD EPYC), summing to 61 s.", "r²SCAN single point, 13 runs: from 11 s (13 atoms, 648 k-points) to 3.3 min (26 atoms, 264 k-points, spin-polarised) on 16 vCPUs (AMD EPYC), summing to 12 min.", "r²SCAN relaxation, 7 runs: from 13 s (13 atoms, 324 k-points, 6 steps) to 2.2 min (26 atoms, 108 k-points, spin-polarised, 7 steps) on 16 vCPUs (AMD EPYC), summing to 8.1 min.", "r²SCAN single point, 2 runs (spin-polarised, light settings): 35 s (26 atoms, 90 k-points) and 97 s (13 atoms, 180 k-points) on 16 vCPUs (AMD EPYC).", "r²SCAN single point with band energies (13 atoms, 648 k-points, bands at 180 k-points, spin-polarised): 31 s on 16 vCPUs (AMD EPYC).", "Together these used 6.2 vCPU-hours."]}}